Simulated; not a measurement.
{"material": "Mo(110) on TaC(110) (rock salt structure)", "family": "metal films on conducting carbides and nitrides", "design": {"metal": "Mo(110)", "substrate": "TaC(110)"}, "interface": "Mo(110) on TaC(110) (rock salt structure)", "metal_structure": "bcc", "model": "A clean film on a clean face, at 0 K. It is strained to a common cell with at least six of its atoms to a layer, and never to a smaller one or a multiple of that, even where the two lattices match, so it usually meets the face at many different sites. The work of adhesion is the work to part them, or twice the metal's surface energy if that is less. The contact angle follows from it by the Young–Dupré equation.", "method": "r²SCAN+rVV10 with PAW at 450 eV, in the DFT code. The learned potential PET-MAD searched for the face's reconstruction and the film's placing, and DFT relaxed the lowest that it found, with the ceramic's lower half held and the film's outer layers rigid. There is no dipole correction. Each material's crystal and surface energy, and an insulator's band edges, were calculated once beforehand, and aren't among this design's timed runs.", "check_against_measurements": {"summary": "The work of adhesion was compared with published wetting, mostly read at second hand (Samsonov 1980, Xiao 1996, Nicholas 1998, Frage 2002, and others). Nearly all is of liquid drops, whose works were divided by 0.78, the median ratio of the liquids' measured tensions to the calculated surface energies. Only six pairs on these crystals were scored, too few for a verdict. Changes between Ag, Cu, Co and Ni on TiN were 0.89 J/m² off, against 1.68 for predicting none. The one change of substrate was 2.7 J/m² off, against a single doubtful angle for Co on ZrN, so the least change is supported only for a change of metal. On TiN and TiC, Ag, Cu, Co and Sn came out 0.5 to 1.2 J/m² too high. Pairs that reacted in the laboratory or were disputed were left out, though some are allowed here, such as Co on TiC. The angle was not scored, and the height is unchecked. Those six are all on the rock salt structure. Two that were found later, Cu on Mo₂C and Ag on Ti₂SnC, were missed by 0.1 and 0.2 J/m². The second was calculated to wet fully, so its value is just twice silver's surface energy. The other structures are unchecked, as are films of Sb, Bi and compounds.", "properties": {"work of adhesion": {"bar": "missed, with an error in a change of 1.30 J/m² where at most 0.45 was allowed, on 4 independent changes where 8 were needed", "least_change_taken_as_resolved": "1.5 J/m²"}}}, "work_of_adhesion_J_per_m2": 5.2, "work_to_part_J_per_m2": 5.2, "work_to_part_before_sides_relax_J_per_m2": 5.62, "work_to_part_by_PET_MAD_J_per_m2": 4.63, "given_back_as_sides_relax_J_per_m2": {"film": 0.24, "ceramic": 0.18}, "contact_angle_degrees": 57, "metal_surface_energy_J_per_m2": 3.37, "ceramic_surface_energy_mean_of_both_faces_J_per_m2": 3.75, "first_layer_above_highest_ceramic_atom_angstrom": 1.97, "first_layer_to_nearest_ceramic_atom": {"Mo–C": {"least_angstrom": 2.09, "mean_angstrom": 2.58, "film_atoms": 6, "film_atoms_near_the_least": 4, "near_means_within_angstrom": 0.35}, "Mo–Ta": {"least_angstrom": 2.71, "mean_angstrom": 2.81, "film_atoms": 6, "film_atoms_near_the_least": 6, "near_means_within_angstrom": 0.35}}, "in_the_top_angstrom_of_a_cell_of_the_bare_face": "1 C and 1 Ta", "area_angstrom2": 42.1, "film_principal_strains": [0.002, 0.002], "angle_as_laid_between_film_shortest_in_plane_bond_and_face_shortest_repeat_degrees": 15.8, "k_mesh": [5, 3, 1], "structure_relaxed_by_PET_MAD": {"cell_angstrom": [[3.15, 4.454, 0.0], [-6.299, 4.454, 0.0], [0.0, 0.0, 27.735]], "elements": ["C", "C", "C", "Ta", "Ta", "Ta", "C", "C", "C", "Ta", "Ta", "Ta", "C", "C", "C", "Ta", "Ta", "Ta", "C", "C", "C", "Ta", "Ta", "Ta", "C", "C", "C", "Ta", "Ta", "Ta", "C", "C", "C", "Ta", "Ta", "Ta", "Mo", "Mo", "Mo", "Mo", "Mo", "Mo", "Mo", "Mo", "Mo", "Mo", "Mo", "Mo", "Mo", "Mo", "Mo", "Mo", "Mo", "Mo", "Mo", "Mo", "Mo", "Mo", "Mo", "Mo"], "positions_angstrom": [[-3.149, 6.683, 5.5], [0.0, 2.229, 5.5], [-3.149, 2.229, 5.5], [-3.149, 4.456, 5.688], [0.0, 0.002, 5.688], [0.0, 4.456, 5.688], [-1.574, 4.456, 7.068], [-4.724, 4.456, 7.068], [1.575, 4.456, 7.068], [-1.574, 6.683, 6.974], [1.575, 2.229, 6.974], [-1.574, 2.229, 6.974], [-3.15, 6.681, 8.652], [0.0, 2.227, 8.652], [-3.15, 2.227, 8.652], [-3.15, 4.454, 8.652], [0.0, 0.0, 8.652], [0.0, 4.454, 8.652], [-1.575, 4.456, 10.229], [-4.716, 4.455, 10.242], [1.565, 4.458, 10.243], [-1.579, 6.674, 10.205], [1.576, 2.231, 10.202], [-1.57, 2.239, 10.205], [-3.182, 6.687, 11.809], [0.03, 2.227, 11.808], [-3.15, 2.229, 11.784], [-3.128, 4.464, 11.855], [0.0, 0.004, 11.82], [-0.027, 4.449, 11.854], [-1.579, 4.457, 13.615], [-4.71, 4.44, 13.378], [1.562, 4.474, 13.374], [-1.57, 6.717, 13.232], [1.573, 2.234, 13.316], [-1.583, 2.194, 13.232], [-4.49, 9.214, 15.427], [-2.949, 11.479, 15.72], [-5.518, 12.291, 15.518], [-8.139, 13.055, 15.422], [-7.108, 9.977, 15.52], [-6.529, 15.24, 15.719], [-3.926, 7.796, 17.776], [-2.403, 10.016, 17.776], [-5.031, 10.757, 17.765], [-7.598, 11.511, 17.764], [-3.425, 13.009, 17.767], [-6.055, 13.711, 17.766], [-4.478, 9.276, 20.013], [-2.903, 11.503, 20.013], [-5.528, 12.246, 20.013], [-8.153, 12.988, 20.013], [-7.103, 10.018, 20.013], [-6.578, 15.215, 20.013], [-3.953, 7.791, 22.236], [-2.378, 10.018, 22.236], [-5.003, 10.761, 22.236], [-7.628, 11.503, 22.236], [-3.428, 12.988, 22.236], [-6.053, 13.73, 22.236]]}, "structure_relaxed_by_DFT": {"cell_angstrom": [[3.15, 4.454, 0.0], [-6.299, 4.454, 0.0], [0.0, 0.0, 27.735]], "elements": ["C", "C", "C", "Ta", "Ta", "Ta", "C", "C", "C", "Ta", "Ta", "Ta", "C", "C", "C", "Ta", "Ta", "Ta", "C", "C", "C", "Ta", "Ta", "Ta", "C", "C", "C", "Ta", "Ta", "Ta", "C", "C", "C", "Ta", "Ta", "Ta", "Mo", "Mo", "Mo", "Mo", "Mo", "Mo", "Mo", "Mo", "Mo", "Mo", "Mo", "Mo", "Mo", "Mo", "Mo", "Mo", "Mo", "Mo", "Mo", "Mo", "Mo", "Mo", "Mo", "Mo"], "positions_angstrom": [[-3.149, 6.683, 5.5], [0.0, 2.229, 5.5], [-3.149, 2.229, 5.5], [-3.149, 4.456, 5.688], [0.0, 0.002, 5.688], [0.0, 4.456, 5.688], [-1.574, 4.456, 7.068], [-4.724, 4.456, 7.068], [1.575, 4.456, 7.068], [-1.574, 6.683, 6.974], [1.575, 2.229, 6.974], [-1.574, 2.229, 6.974], [-3.15, 6.681, 8.652], [0.0, 2.227, 8.652], [-3.15, 2.227, 8.652], [-3.15, 4.454, 8.652], [0.0, 0.0, 8.652], [0.0, 4.454, 8.652], [-1.575, 4.456, 10.232], [-4.718, 4.459, 10.237], [1.568, 4.454, 10.237], [-1.573, 6.675, 10.246], [1.574, 2.23, 10.242], [-1.577, 2.238, 10.246], [-3.17, 6.687, 11.802], [0.02, 2.224, 11.802], [-3.15, 2.228, 11.796], [-3.137, 4.447, 11.852], [0.001, 0.001, 11.845], [-0.016, 4.464, 11.852], [-1.577, 4.456, 13.594], [-4.722, 4.438, 13.37], [1.573, 4.473, 13.367], [-1.582, 6.704, 13.242], [1.574, 2.23, 13.3], [-1.569, 2.206, 13.242], [-4.483, 9.199, 15.43], [-2.945, 11.502, 15.708], [-5.529, 12.293, 15.543], [-8.13, 13.068, 15.43], [-7.081, 9.975, 15.544], [-6.516, 15.22, 15.707], [-3.908, 7.792, 17.786], [-2.405, 10.02, 17.786], [-5.017, 10.758, 17.781], [-7.595, 11.51, 17.781], [-3.406, 13.005, 17.783], [-6.056, 13.717, 17.782], [-4.468, 9.278, 19.999], [-2.894, 11.505, 19.999], [-5.518, 12.247, 19.999], [-8.143, 12.99, 19.999], [-7.093, 10.02, 19.999], [-6.568, 15.217, 19.999], [-3.944, 7.793, 22.222], [-2.369, 10.02, 22.222], [-4.994, 10.763, 22.222], [-7.618, 11.505, 22.222], [-3.419, 12.99, 22.222], [-6.043, 13.732, 22.222]]}, "notes_on_the_results": {"warnings": ["The ceramic's top, from which the height is taken, is at its highest C, and 0.20 Å above the bare face's. Of the atoms in its outer 1 Å, 1 of 3 C has risen by 0.20 Å. The rest have kept their heights within 0.1 Å."]}, "run_times": ["search of a film's placings with PET-MAD (60 atoms): 24 s on 16 vCPUs (Intel Xeon).", "r²SCAN+rVV10 relaxation of a slab, 5 runs (24 to 60 atoms): 31 to 126 s each on 16 vCPUs (AMD EPYC)."]}